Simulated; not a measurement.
{"formula": "Ba2WO3F4", "space_group": "Cc", "property": "point defect", "of": {"defect": "N on O's site", "site": ["O", "4a", 0.3674, 0.0607, 0.7919]}, "method": {"name": "r²SCAN supercell at one k-point, searched from several starting structures in PBEsol, relaxed in VASP, given its energies by single points in our DFT code, corrected for its size, and set against HSE06's band edges", "program": "VASP 6.6.1 for the supercells' structures, with our DFT code for their energies, our DFT code for the band edges and the permittivity, and pydefect 0.10.1 for the correction", "known_error": "Twenty-four acceptors' levels were 0.26 eV from measured ones on average, and mostly too deep; formation energies were 0.5 eV off for Schottky and Frenkel pairs, nearly all in halides, and a like calculation of neutral oxygen vacancies was 0.8 eV off. All those tests but the oxygen vacancies' had VASP's energies for the supercells, and not our DFT code's. The cells weren't relaxed again in our DFT code, which would usually change the energies only slightly. A capture's relaxation and emission peak are more sensitive to that."}, "notes": ["No charge more positive than +3 was calculated, though it may reach one, so a level may be missing, and the formation energy too high. Only the nearest neighbours are listed, so longer bonds may be left out. In such a compound of W, HSE06's gap may be too wide as well as too narrow, and the levels' depths err with it. The edges' error also passes into the formation energies of charged states, and of those with a shallow or localised carrier.", "The remaining notes are on the crystal's structure and ground state.", "In a wide-gap oxide of Ti, V, Nb, Ta, Mo or W, the gap in r²SCAN is typically 0 to 15% below the measured edge of absorption, by our tests.", "With spin–orbit coupling a gap in r²SCAN is usually too narrow, so it needn't be nearer the real one than the gap without."], "values": {"host_band_gap_eV": 5.29, "stable_charges": null, "transition_levels": [{"charges": "+3/+1", "above_valence_band_eV": 1.83, "below_conduction_band_eV": 3.47}, {"charges": "+1/-1", "above_valence_band_eV": null, "below_conduction_band_eV": null}], "formation_energy_with_fermi_level_at_valence_band_top_eV": {"+3": null, "+2": null, "+1": null, "0": 2.94, "-1": 5.16}, "formation_energy_with_fermi_level_in_mid_gap_eV": 2.51, "growth_for_these_energies": {"favours_the_defect": "most", "chemical_potentials_from_elements_at_0_K_eV": {"N": -1.03, "O": -3.15}, "in_equilibrium_with": ["N₂ gas at 1000 K and 1 bar", "elemental W", "solid BaF₂ from the Materials Project"]}, "capture_of_a_carrier": {"charge_before": 0, "captures": "electron", "zero_phonon_line_eV": 3.08, "relaxation_energy_eV": null, "mean_phonon_energy_meV": null, "huang_rhys_factor": null, "classical_barrier_to_nonradiative_capture_eV": null, "emission_peak_if_radiative_eV": null, "emission_width_at_300_K_eV": null}}, "structure": {"cell": {"a": 11.481, "b": 9.438, "c": 7.186, "beta": 126.06}, "sites": [["Ba", "4a", 0, 0.1181, 0], ["Ba", "4a", 0.2076, 0.3246, 0.6716], ["W", "4a", 0.3827, 0.031, 0.5483], ["O", "4a", 0.0583, 0.4077, 0.1783], ["O", "4a", 0.2833, 0.1835, 0.3929], ["O", "4a", 0.3674, 0.0607, 0.7919], ["F", "4a", 0.0022, 0.1507, 0.3785], ["F", "4a", 0.1886, 0.0834, 0.893], ["F", "4a", 0.32, 0.4628, 0.0567], ["F", "4a", 0.4619, 0.1664, 0.1905]], "relaxed_in": "r²SCAN", "starting_structure": "a calculated one from the Materials Project"}, "ground_state": {"method": "r²SCAN", "program": "our DFT code", "energy_above_hull_meV_per_atom": 0, "magnetic_order": "none"}, "notes_on_the_results": {"notes": ["Charges from +3 to −1 were calculated, in a supercell of 80 atoms whose images lie 11.5 Å apart. There, at one mean-value k-point, away from Γ, VASP relaxed 18 defect structures with PBEsol, and then, with r²SCAN, the best at each charge that the defect held. A relaxation stops, often at its first step in the second functional, once it is predicted to gain under 4 meV more in the first or 8 meV in the second, and that gain is counted. One that runs out of steps may have up to 50 meV left. The size correction (after Kumagai and Oba) uses a static permittivity of 10.4 to 19.5 by axis. Of three sites it is on the one that is lowest at a charge of −1, by 0.51 and 0.54 eV in PBEsol. Its other charges were started only there, and on another site its levels may differ.", "Aligned by the mean electrostatic potential, HSE06's valence-band top lies 0.73 eV below r²SCAN's, and its conduction-band bottom 0.43 eV above r²SCAN's, whose gap is 4.13 eV with the supercell's settings. These values leave out spin–orbit coupling, which narrows the ground state's gap by 0.11 eV. Unless it is said below, a deep level stays put while those edges move, so its depth changes by that edge's shift.", "The formation energies and levels are from single points in our DFT code with r²SCAN, at the same k-point, on the structures that VASP relaxed: the perfect cell's and the defect's at charges of +3, +2, +1, 0 and −1. The elements' energies are our DFT code's too, as the chemical potentials are. The structures, the spins, the orbitals that decide which states count and the relaxation that follows a capture are VASP's. So are r²SCAN's own gap and band edges above, and the energy by which the perfect crystal traps a carrier, which therefore compares only roughly with the energies here.", "The level (+3/+1) takes more than one electron at once, but a charge between may be stable, so a negative U isn't shown. A charge between +1 and −1 may be stable too.", "At a charge of −1, it has 2 W at 1.84 to 1.89 Å, where O had 2 W at 1.88 to 1.95 Å. At a charge of +1, it has 1 O at 1.47 Å and 2 W at 1.98 Å, where O had 2 W at 1.88 to 1.95 Å, and lies 0.7 Å off the site, and one O atom has moved 0.7 Å towards the defect's site. At a charge of +3, it has 1 O at 1.21 Å, where O had 2 W at 1.88 to 1.95 Å (of which 2 W are now 2.20 to 2.27 Å away), and lies 0.5 Å off the site, and one F atom has moved 3.2 Å towards the defect's site.", "At a charge of 0 the defect can capture an electron from the conduction-band bottom, which frees 3.08 eV. The energy that the atoms then give to phonons is too sensitive to the small forces that were left on the initial structure, so it isn't given, and nor is what follows from it. Any error in HSE06's gap passes into these energies. This capture is at the level (0/−1), 2.21 eV above the valence-band top and 3.08 eV below the conduction-band bottom. That isn't among the levels above, since the state at a charge of 0 didn't come out stable. In that state, with one unpaired electron and 53% of the atoms' spin on one N, it has 2 W at 1.91 to 1.97 Å, where O had 2 W at 1.88 to 1.95 Å. The electron is taken from its band's edge, though by this method it first traps itself in this crystal, by 0.74 eV, which would lower the zero-phonon line by as much.", "Where this defect's charge is +3 or +2, an atom has left its site, or a carrier lies some way off, so the defect has no clear centre. The size correction's point charge is then put at whichever of several places, among the defect's parts, makes the correction largest. One point charge describes so extended a defect only roughly, so those energies and their levels are less sure.", "F₂, N₂ and O₂ are taken as no richer than at 1000 K and 1 bar, and all else is at 0 K. With the Fermi level near enough to the valence-band top, or less than 0.14 eV below the conduction-band bottom, its energy may be below zero, and if so it would form until it had pushed the Fermi level back.", "At one or more charges, the potentials at the distant atoms, on which the correction for the supercell's size is aligned, disagree among themselves. So that correction is unusually uncertain there, and the values that it's likeliest to spoil aren't given.", "With two or more holes, this defect may have a lower structure than the search found, since the atoms around it can then bond or move in more ways than were tried. So the values that this is likeliest to change aren't given, and the others are for the structures that were found."]}, "run_times": {"this_property": ["Our DFT code, r²SCAN single point (20 atoms, 32 k-points): 19 s on 4 vCPUs (Intel Xeon).", "Our DFT code, HSE06 single point with band energies (20 atoms, 18 k-points, bands at 2 k-points): 53 s on 16 vCPUs (AMD EPYC).", "Our DFT code, r²SCAN single point with band energies (20 atoms, 60 k-points, bands at 4 k-points): 28 s on 4 vCPUs (Intel Xeon).", "Our DFT code, r²SCAN DFPT Γ-point phonons, permittivity and Born charges with their ground state (20 atoms, 32 k-points, further k-points of its own for the field's response): 57 s on 16 vCPUs (AMD EPYC).", "pydefect, finite-size charge corrections, 22 runs: 1 to 3 s each on 4 vCPUs (AMD EPYC), summing to 41 s.", "Our DFT code, r²SCAN single point, 6 runs (80 atoms, 1 k-point): from 28 s (charged cell) to 2.1 min (spin-polarised) on 4 vCPUs (Intel Xeon), summing to 7.0 min.", "Its runs, timed or not, include those on the perfect crystal, and any on an element, but not those behind its hull of competing phases."]}}